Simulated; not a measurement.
{"material": "amorphous SiO₂/largely crystalline HfO₂ with an oxide layer of 75% Dy and 25% Sn", "family": "dipole layers between amorphous silica and largely crystalline hafnia", "design": {"dopant": "Dy", "codopant": "Sn", "share": 25}, "added_cations_1e14_per_cm2": {"Dy": 5.44, "Sn": 1.81}, "method": "Learned potentials made this structure. NEP89 quenched the two films, and PET-MAD relaxed them, and then, with every mass set to 25 u, melted the middle of the stack at 5000 K, held it at 3200 K for 4.5 ps, cooled it to 1400 K in 9 ps and then to 100 K, and relaxed it. r²SCAN in our DFT code at 500 eV (PAW, Γ point, dipole correction) then relaxed it for up to 12 steps, towards 0.12 eV/Å. Atoms tagged 0 stayed where the potentials put them, and those tagged 2 moved as one body. The undoped stacks' and crystalline oxides' values were calculated beforehand in our DFT code, with the same PAW files. A threshold shift is the vacuum step of a blank, which is the same stack with a layer of HfO₂, less this stack's. The learned potential is poor for open 4f shells, so it melted Y in place of Dy, and only the DFT relaxation tells the two apart. There Dy is trivalent, with its 4f electrons held in the core, so their levels are left out of the gap.", "check_against_measurements": "This method missed its check: for six elements, differences between mean shifts were 0.32 V off, where 0.25 was allowed and predicting no change gives 0.44. That supports a large change's direction, and not its size. The other quantities are unchecked. Measured with Dy alone, in other stacks: about −0.25 V from a 1 nm cap, of which an unknown share reached the interface (Van Elshocht et al., Journal of Vacuum Science and Technology B 27, 209, 2009). No measured shift was compared for Sn.", "limits": "There is no silicon channel, gate metal or fixed charge, and the layer was put at the interface by hand. The potentials have no explicit long-range electrostatics. PET-MAD's energies favour large dipoles more than r²SCAN's do, so it probably exaggerates differences between layers. The slab's free faces can set its gap. The melt's height is fixed by an assumed volume for each oxide, which the added thickness mostly repeats.", "note": "This is one small glass. Its step scatters from glass to glass by 0.6 to 1.2 V, depending on the layer, so only the mean of many is a prediction. A state's shares are as our DFT code divides it among the atoms, and another division would give other shares.", "caution": "Some of these results are doubtful; see the notes after them.", "zero_of_the_shifts": "The blank only adds HfO₂ to HfO₂, which should shift nothing, yet its vacuum step lies 0.26 ± 0.05 V from that of the stack with no layer, for an unknown cause. So the zero of these shifts is unsure by about that much, and those from the blank were mostly more negative than the measured ones. This layer's mean shift is negative from the blank and positive from the stack with no layer, so the calculation doesn't show which way it moves a threshold.", "threshold_shift_of_all_cells_V": {"mean": -0.245, "standard_error": 0.073, "cells": 123, "mean_from_the_stack_with_no_layer": 0.01}, "r2SCAN": {"vacuum_step_hafnia_less_silica_eV": -1.594, "slab_gap_eV": 3.878, "highest_filled_state_shares": {"O": 0.95, "Si": 0.03, "Hf": 0.0, "Dy": 0.02, "Sn": 0.0}, "lowest_empty_state_shares": {"O": 0.61, "Si": 0.03, "Hf": 0.03, "Dy": 0.05, "Sn": 0.27}, "threshold_shift_V": -0.231, "largest_force_left_eV_per_angstrom": 0.106, "dopants": {"Dy": {"effective_coordination_number": 5.09, "oxygen_bond_angstrom": 2.252, "share_of_its_oxygens_on_Si": 0.48, "share_of_its_oxygens_on_Hf": 0.48}, "Sn": {"effective_coordination_number": 3.91, "oxygen_bond_angstrom": 1.954, "share_of_its_oxygens_on_Si": 0.5, "share_of_its_oxygens_on_Hf": 0.25}}, "Si_O_Si_bridges": 41, "oxygens_on_one_Si": 14, "O_O_bonds": 0}, "structure_from_the_learned_potentials": {"cell_angstrom": [10.5, 10.5, 29.0], "elements": "O Si O O O O O O Si Si O O O Si O O O Si O O Si O O O Si Si O Si Si Si Si O O O O O O Si Si O Si O Si O O O O O Si Si O O O Si O O O Si O O Si O Si O O Si Si O O O O O Hf O O O Hf O O O O O O O O O Hf O Hf O O O O O O O Hf O O O O O Hf O Hf O O O Hf O Hf Hf Hf O O O Hf O Hf Hf O O O Hf Hf O Hf O Hf O O Hf O O O Hf O Hf Hf Hf O Hf O O O Dy O O O O Dy O O O Sn O Dy Dy Dy O Sn O O O Dy", "tags": "110000110001111101010001101100011000100010010101110001001001010101101000212111222211222212122122111221111212222212121111211221222122111112122111111111111111111111111", "positions_angstrom": [[0.164, 10.38, 15.346], [0.721, 1.234, 9.199], [7.84, 9.416, 5.554], [8.157, 5.403, 7.343], [1.144, 0.239, 5.801], [3.814, 4.537, 5.541], [6.405, 9.048, 10.331], [6.472, 1.012, 9.696], [5.002, 1.686, 6.076], [2.759, 5.348, 6.504], [5.724, 2.92, 5.33], [3.926, 0.95, 11.784], [4.201, 9.871, 9.442], [2.343, 0.697, 11.788], [7.122, 4.55, 11.472], [8.804, 6.587, 11.646], [7.448, 3.324, 8.852], [8.638, 5.039, 11.283], [1.737, 1.59, 7.923], [2.099, 9.949, 12.835], [8.158, 5.497, 5.716], [0.932, 2.723, 5.603], [3.029, 6.828, 5.922], [9.187, 4.955, 9.752], [9.326, 8.095, 11.57], [9.995, 9.21, 8.606], [9.75, 8.59, 10.078], [9.705, 1.16, 14.914], [6.322, 9.556, 6.12], [4.019, 7.942, 6.538], [8.679, 4.283, 8.394], [5.146, 5.984, 9.9], [9.615, 4.206, 12.287], [1.177, 5.092, 6.403], [6.14, 9.698, 7.738], [0.122, 8.522, 5.558], [2.656, 7.577, 11.789], [4.744, 5.787, 8.4], [5.435, 4.437, 5.785], [9.903, 0.354, 8.656], [5.634, 3.875, 11.578], [5.652, 0.36, 5.46], [0.051, 3.935, 6.181], [4.568, 4.794, 12.334], [9.838, 3.474, 7.575], [5.206, 3.266, 10.088], [8.956, 8.503, 7.594], [1.64, 0.433, 10.343], [1.682, 8.352, 12.835], [6.11, 2.441, 9.017], [4.578, 7.365, 7.975], [5.369, 8.294, 5.706], [9.338, 4.465, 5.227], [6.542, 9.093, 11.991], [8.583, 6.984, 5.316], [2.973, 9.179, 6.448], [0.056, 2.404, 10.122], [1.333, 9.26, 6.405], [5.412, 1.902, 7.622], [0.254, 2.427, 15.132], [9.041, 8.372, 5.972], [8.121, 8.927, 12.247], [1.845, 1.586, 6.303], [5.426, 7.97, 12.367], [5.596, 4.886, 7.347], [5.094, 1.187, 12.901], [5.756, 10.133, 9.242], [3.397, 1.702, 5.894], [2.008, 7.668, 14.257], [3.217, 5.222, 8.087], [0.969, 8.95, 7.961], [6.674, 5.241, 5.086], [6.586, 7.755, 23.487], [1.842, 4.224, 18.357], [0.042, 6.016, 23.861], [1.523, 6.048, 19.946], [8.272, 9.534, 18.544], [9.477, 2.534, 20.295], [2.484, 9.512, 23.908], [5.289, 9.504, 23.857], [2.802, 4.257, 22.084], [0.083, 4.268, 21.897], [1.506, 9.542, 20.082], [1.678, 1.958, 12.586], [2.485, 6.007, 23.902], [8.058, 0.758, 22.096], [6.584, 0.756, 23.484], [7.73, 9.509, 23.914], [0.437, 4.226, 19.835], [0.089, 0.759, 21.9], [2.153, 5.981, 16.528], [0.034, 2.52, 23.851], [2.808, 0.757, 22.093], [5.009, 6.735, 15.233], [5.339, 7.749, 21.899], [8.061, 7.762, 22.103], [2.992, 9.615, 18.579], [9.529, 0.76, 18.356], [9.846, 8.226, 18.075], [5.332, 4.254, 21.891], [2.478, 2.512, 23.903], [1.836, 0.72, 18.211], [5.631, 0.796, 19.777], [9.41, 9.465, 20.26], [3.03, 2.508, 18.465], [0.091, 7.773, 21.908], [9.834, 3.852, 18.136], [8.055, 4.263, 22.091], [3.923, 6.006, 22.374], [7.726, 2.509, 23.902], [9.173, 6.012, 22.387], [1.335, 4.261, 23.481], [2.97, 5.959, 18.448], [5.338, 0.751, 21.896], [1.529, 2.467, 20.011], [5.288, 6.0, 23.853], [5.787, 7.64, 19.792], [4.43, 0.834, 18.118], [0.419, 7.825, 19.776], [8.464, 5.954, 18.192], [5.283, 2.507, 23.85], [4.258, 6.08, 20.201], [4.477, 7.713, 18.165], [1.34, 7.762, 23.491], [1.335, 0.761, 23.485], [7.279, 4.25, 18.133], [3.924, 9.508, 22.379], [7.73, 6.005, 23.912], [9.168, 2.512, 22.377], [3.18, 9.468, 16.399], [0.04, 9.52, 23.872], [3.919, 2.508, 22.373], [4.257, 2.447, 20.216], [9.78, 6.013, 16.603], [6.748, 9.5, 19.907], [8.316, 2.484, 18.633], [9.39, 1.159, 13.267], [6.58, 4.256, 23.479], [0.42, 0.764, 19.8], [9.177, 9.512, 22.391], [2.809, 7.76, 22.096], [5.706, 4.293, 19.753], [6.797, 2.534, 20.018], [9.512, 6.009, 19.954], [4.228, 9.574, 20.19], [2.202, 0.908, 15.316], [1.906, 7.88, 18.261], [8.281, 1.387, 15.674], [5.862, 2.558, 12.55], [7.318, 7.65, 18.212], [0.794, 4.176, 16.404], [6.817, 5.954, 19.998], [6.394, 9.475, 16.237], [4.342, 4.282, 18.285], [4.852, 8.311, 16.268], [7.056, 0.863, 18.163], [4.262, 7.93, 10.35], [0.816, 7.691, 16.27], [4.033, 6.52, 13.391], [2.64, 2.63, 16.468], [10.31, 2.415, 12.104], [4.544, 1.134, 14.439], [0.114, 8.25, 12.513], [6.164, 10.475, 12.73], [6.198, 1.018, 16.078]]}, "structure_after_r2SCAN": {"cell_angstrom": [10.5, 10.5, 29.0], "elements": "O Si O O O O O O Si Si O O O Si O O O Si O O Si O O O Si Si O Si Si Si Si O O O O O O Si Si O Si O Si O O O O O Si Si O O O Si O O O Si O O Si O Si O O Si Si O O O O O Hf O O O Hf O O O O O O O O O Hf O Hf O O O O O O O Hf O O O O O Hf O Hf O O O Hf O Hf Hf Hf O O O Hf O Hf Hf O O O Hf Hf O Hf O Hf O O Hf O O O Hf O Hf Hf Hf O Hf O O O Dy O O O O Dy O O O Sn O Dy Dy Dy O Sn O O O Dy", "tags": "110000110001111101010001101100011000100010010101110001001001010101101000212111222211222212122122111221111212222212121111211221222122111112122111111111111111111111111", "positions_angstrom": [[0.448, 10.557, 15.212], [0.716, 1.24, 9.166], [7.84, 9.416, 5.554], [8.157, 5.403, 7.343], [1.144, 0.239, 5.801], [3.814, 4.537, 5.541], [6.476, 9.01, 10.288], [6.475, 1.014, 9.689], [5.002, 1.686, 6.076], [2.759, 5.348, 6.504], [5.724, 2.92, 5.33], [4.07, 1.189, 11.568], [4.235, 9.858, 9.488], [2.53, 0.738, 11.578], [7.188, 4.75, 11.417], [9.126, 6.569, 11.702], [7.448, 3.324, 8.852], [8.755, 5.071, 11.274], [1.737, 1.59, 7.923], [2.465, 9.914, 12.528], [8.158, 5.497, 5.716], [0.932, 2.723, 5.603], [3.029, 6.828, 5.922], [9.24, 4.963, 9.727], [9.401, 8.134, 11.583], [9.995, 9.21, 8.606], [9.724, 8.603, 10.066], [10.034, 1.369, 14.829], [6.322, 9.556, 6.12], [4.019, 7.942, 6.538], [8.679, 4.283, 8.394], [5.199, 5.962, 9.884], [9.669, 4.161, 12.267], [1.177, 5.092, 6.403], [6.14, 9.698, 7.738], [0.122, 8.522, 5.558], [2.57, 7.433, 11.504], [4.744, 5.787, 8.4], [5.435, 4.437, 5.785], [9.903, 0.354, 8.656], [5.729, 4.007, 11.495], [5.652, 0.36, 5.46], [0.051, 3.935, 6.181], [4.627, 4.827, 12.315], [9.838, 3.474, 7.575], [5.238, 3.332, 10.049], [8.956, 8.503, 7.594], [1.691, 0.434, 10.23], [1.812, 8.407, 12.53], [6.111, 2.443, 9.008], [4.578, 7.365, 7.975], [5.369, 8.294, 5.706], [9.338, 4.465, 5.227], [6.566, 9.088, 11.942], [8.583, 6.984, 5.316], [2.973, 9.179, 6.448], [0.068, 2.402, 10.098], [1.333, 9.26, 6.405], [5.412, 1.902, 7.622], [0.646, 2.586, 14.781], [9.041, 8.372, 5.972], [8.114, 8.814, 12.283], [1.845, 1.586, 6.303], [5.368, 8.064, 12.377], [5.596, 4.886, 7.347], [5.258, 1.315, 12.67], [5.784, 10.119, 9.248], [3.397, 1.702, 5.894], [2.208, 7.785, 13.951], [3.217, 5.222, 8.087], [0.969, 8.95, 7.961], [6.674, 5.241, 5.086], [7.219, 7.945, 22.943], [2.394, 4.464, 17.824], [0.675, 6.206, 23.316], [2.129, 6.227, 19.436], [8.846, 9.696, 18.12], [10.072, 2.706, 19.714], [3.117, 9.702, 23.364], [5.922, 9.694, 23.313], [3.435, 4.447, 21.54], [0.716, 4.458, 21.353], [2.115, 9.729, 19.518], [1.806, 1.905, 12.466], [3.118, 6.197, 23.358], [8.691, 0.948, 21.552], [7.217, 0.945, 22.94], [8.363, 9.699, 23.369], [0.988, 4.403, 19.292], [0.722, 0.949, 21.356], [2.768, 6.142, 15.906], [0.667, 2.71, 23.307], [3.441, 0.947, 21.548], [5.519, 6.797, 14.973], [5.972, 7.939, 21.355], [8.694, 7.952, 21.559], [3.566, 9.765, 18.031], [10.112, 0.886, 17.853], [10.357, 8.326, 17.658], [5.965, 4.444, 21.347], [3.111, 2.701, 23.358], [2.419, 0.893, 17.603], [6.216, 0.97, 19.253], [10.052, 9.664, 19.765], [3.592, 2.737, 17.922], [0.724, 7.963, 21.364], [10.389, 4.036, 17.597], [8.688, 4.453, 21.546], [4.556, 6.196, 21.83], [8.358, 2.699, 23.358], [9.806, 6.202, 21.843], [1.968, 4.451, 22.936], [3.552, 6.148, 17.898], [5.971, 0.941, 21.352], [2.133, 2.655, 19.439], [5.92, 6.19, 23.308], [6.366, 7.834, 19.248], [5.03, 1.094, 17.524], [1.028, 7.984, 19.285], [8.991, 6.154, 17.716], [5.916, 2.697, 23.305], [4.863, 6.273, 19.624], [5.039, 8.007, 17.643], [1.973, 7.952, 22.946], [1.968, 0.951, 22.941], [7.83, 4.449, 17.58], [4.557, 9.698, 21.835], [8.363, 6.195, 23.367], [9.801, 2.702, 21.833], [3.695, 9.61, 15.892], [0.673, 9.71, 23.327], [4.552, 2.698, 21.829], [4.864, 2.643, 19.67], [10.322, 6.195, 16.138], [7.36, 9.645, 19.499], [8.892, 2.616, 17.944], [9.455, 1.228, 13.272], [7.213, 4.446, 22.935], [1.011, 0.954, 19.26], [9.81, 9.702, 21.847], [3.442, 7.95, 21.551], [6.316, 4.459, 19.178], [7.396, 2.7, 19.383], [10.099, 6.173, 19.46], [4.824, 9.795, 19.632], [2.56, 1.056, 15.052], [2.459, 8.023, 17.736], [8.758, 1.909, 15.733], [6.094, 2.664, 12.403], [7.833, 7.873, 17.65], [1.302, 4.396, 15.893], [7.422, 6.145, 19.426], [6.872, 9.756, 15.52], [4.91, 4.457, 17.73], [5.415, 8.532, 15.714], [7.597, 0.88, 17.702], [4.311, 7.889, 10.355], [1.209, 7.884, 15.875], [4.05, 6.459, 13.516], [3.095, 2.891, 15.969], [10.433, 2.407, 12.069], [4.75, 1.276, 14.212], [0.207, 8.533, 12.442], [6.269, 10.56, 12.512], [6.537, 1.27, 15.712]]}, "notes_on_the_results": {"known_limit": "Where our DFT code holds a lanthanide's 4f shell in the core, it uses pslibrary's PAW files with an added f projector. That projector was set by agreement with VASP, so a repeat in VASP isn't wholly independent. "}, "run_times": ["melt and quench of 2 cells with the learned potential PET-MAD, 64 runs (165 atoms): 2,145 to 5,283 s each on 4 vCPUs (AMD EPYC, Intel Xeon).", "r²SCAN relaxation in our DFT code, 126 runs (165 atoms): 118 to 1,327 s each on 16 vCPUs (AMD EPYC, Intel Xeon).", "HSE06 single point in our DFT code, 4 runs (165 atoms): 868 to 1,175 s each on 16 vCPUs (AMD EPYC, Intel Xeon)."]}